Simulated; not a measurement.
{"material": "amorphous Fe₇₀P₁₈Si₇B₅", "nominal_atomic_percent": {"B": 5.0, "Fe": 70.0, "P": 18.0, "Si": 7.0}, "how_its_cells_were_made": "The learned potential PET-OMat-S 1.0 cooled 4 melts of about 100 atoms (starting temperature 2300 to 2400 K) at 63 to 66 K/ps, with its pressure corrected to DFT's, to 45% of their starting temperature, and then to 300 K in a few ps. VASP, in r²SCAN at one k-point, with collinear spin from a ferromagnetic start, then relaxed each glass's atoms and volume at 0 K. So fast a quench leaves more disorder than a real glass has, and the composition may really crystallise or unmix.", "cell": "Number 3 of 4. One cell's values scatter about the glass's.", "atoms_in_the_cell": {"B": 5, "Fe": 68, "P": 17, "Si": 7}, "structure": {"method": "A learned potential's quench, relaxed in r²SCAN by VASP.", "cubic_cell_side_angstrom": 10.347, "positions_angstrom": {"B": [[5.76, 9.36, 4.59], [3.43, 8.73, 0.1], [2.66, 2.57, 6.28], [1.21, 3.32, 7.21], [8.63, 6.71, 8.23]], "Fe": [[7.15, 2.85, 0.68], [3.0, 7.45, 1.86], [1.82, 1.63, 2.73], [10.12, 4.97, 7.48], [0.57, 3.28, 9.35], [10.01, 6.89, 4.08], [6.7, 2.28, 6.84], [3.5, 3.5, 1.48], [5.72, 7.5, 6.36], [2.65, 9.84, 1.48], [9.15, 8.54, 9.55], [5.76, 1.89, 2.52], [2.71, 7.34, 7.06], [1.07, 8.77, 5.63], [7.46, 0.49, 0.17], [9.77, 4.48, 4.97], [10.2, 0.63, 9.56], [10.03, 4.79, 2.22], [6.83, 8.72, 8.82], [2.31, 6.85, 4.43], [0.85, 2.48, 5.21], [0.3, 7.31, 7.95], [6.3, 9.85, 6.58], [7.77, 3.75, 3.01], [3.47, 2.65, 4.2], [4.59, 3.67, 6.06], [5.09, 10.06, 0.41], [2.12, 1.61, 10.29], [0.75, 8.81, 2.86], [1.75, 5.37, 0.58], [2.97, 3.14, 8.39], [4.0, 5.37, 7.73], [6.57, 5.33, 7.44], [10.11, 0.66, 3.52], [3.85, 5.25, 3.4], [8.39, 2.27, 5.05], [7.43, 6.59, 9.89], [3.97, 9.04, 5.58], [4.98, 2.23, 10.1], [8.36, 6.31, 6.09], [3.08, 6.96, 9.49], [9.01, 9.65, 1.68], [7.59, 0.05, 4.61], [4.89, 7.66, 3.6], [1.68, 4.15, 3.46], [9.09, 7.15, 1.66], [5.12, 7.63, 0.67], [2.32, 0.6, 5.09], [1.44, 1.27, 7.56], [9.59, 2.44, 7.4], [5.25, 1.12, 5.08], [6.42, 9.47, 2.53], [2.22, 4.64, 5.87], [8.12, 4.35, 8.95], [8.46, 8.58, 6.81], [4.15, 1.26, 7.22], [9.82, 0.45, 5.9], [4.32, 0.0, 3.28], [9.94, 5.92, 9.89], [1.9, 9.57, 9.32], [9.77, 2.03, 1.26], [6.07, 5.46, 4.43], [5.7, 4.84, 10.13], [7.27, 7.86, 4.5], [4.36, 9.02, 8.45], [0.93, 7.97, 0.46], [8.22, 0.41, 7.98], [6.59, 6.45, 2.13]], "P": [[9.89, 2.89, 3.38], [8.73, 2.25, 9.55], [3.86, 1.3, 1.55], [1.05, 6.51, 2.44], [4.17, 6.01, 5.56], [5.91, 0.53, 8.66], [3.95, 5.66, 0.99], [7.3, 8.47, 0.73], [2.65, 9.77, 7.18], [0.65, 6.39, 5.92], [8.22, 4.04, 6.56], [6.21, 3.09, 4.51], [1.2, 3.39, 1.21], [8.22, 5.83, 3.67], [5.28, 3.54, 8.28], [0.66, 0.12, 1.23], [2.77, 8.91, 3.65]], "Si": [[1.78, 5.28, 8.54], [0.06, 9.6, 7.75], [7.93, 1.25, 2.56], [5.37, 6.89, 8.73], [5.65, 4.19, 2.15], [9.35, 8.99, 4.43], [8.14, 4.93, 0.93]]}}, "density": {"method": "The volume that VASP's r²SCAN gave after the learned potential's quench.", "known_error": "Against 31 measured amorphous metals it was 3% high on average, and its root-mean-square error in a change was 9%.", "g_per_cm3": 6.86}}